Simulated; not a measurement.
{"formula": "Na2PuO4", "space_group": "Pbam", "property": "effective masses", "method": {"name": "r²SCAN without spin–orbit coupling or phonons, as the bare bands' conductivity masses, averaged over each edge's carriers at 300 K", "program": "The DFT code and BoltzTraP2 26.3.1", "known_error": "We have no test on magnets or on bands as narrow as its electrons', whose masses depend strongly on the functional, and whose real carriers often hop as small polarons."}, "notes": ["A carrier's mass is the harmonic mean over directions.", "The distance to the next band is the least at one k-point, among the states within 0.1 eV of the edge.", "A density-of-states mass is that of one band with both spins which would hold as many carriers.", "The moments are held in their order, which a real crystal may have lost at 300 K. Another order, even of nearly the same energy, can halve or double a heavy mass.", "Values are capped at 50 mₑ. A heavier mass is only rough, and the interpolation's noise can make it far too light.", "In reality an actinide's 5f bands are much changed by spin–orbit coupling and by correlation, which are left out, so the figures for any edge that is made of them are only a rough guide.", "Coordinates of k are in the reciprocal axes of the conventional cell.", "The remaining notes are on the crystal's structure and ground state.", "A partly filled 5f shell has several states in r²SCAN, and a calculation can end in one that is up to 0.1 eV per atom above the lowest, with another gap and another ranking of the magnetic orders.", "r²SCAN puts the filled 5f levels of plutonium too high and the empty ones too low, so the real gap may be much wider than r²SCAN's, as it was by 1.5 to 2 eV in our tests of three dioxides.", "r²SCAN can choose the wrong magnetic order, or give one to a crystal that really has none."], "caution": "Some of these results are doubtful; see the notes after them.", "structure": {"cell": {"a": 5.721, "b": 9.532, "c": 3.455}, "sites": [["Na", "4g", 0.0641, 0.3198, 0], ["Pu", "2b", 0, 0, 0.5], ["O", "4g", 0.2161, 0.0523, 0], ["O", "4h", 0.1356, 0.8208, 0.5]], "relaxed_in": "r²SCAN", "starting_structure": "a guess, made by putting other elements into another crystal's structure, and relaxing or resizing it with learned potentials"}, "values": {"electron_mass_mₑ": 3.2, "electron_masses_by_direction_mₑ": {"along c": 1.1, "along a": 20, "along b": "over 50"}, "electron_density_of_states_mass_mₑ": 7.9, "effective_density_of_conduction_states_at_300_K_per_cm3": 5.6e+20, "conduction_bottom_at": "near k = (0, 0, 0.27)", "distance_to_the_next_conduction_band_of_its_spin_eV": 0.0, "distance_to_the_conduction_bottom_of_the_other_spin_eV": 0.73, "hole_mass_mₑ": 2.8, "hole_masses_by_direction_mₑ": {"along c": 0.96, "along a": 29, "along b": "over 50"}, "hole_density_of_states_mass_mₑ": 9.9, "effective_density_of_valence_states_at_300_K_per_cm3": 7.8e+20, "valence_top_at": "near k = (0.47, 0, 0.2)", "distance_to_the_next_valence_band_of_its_spin_eV": 0.0, "distance_to_the_valence_top_of_the_other_spin_eV": 0.78}, "ground_state": {"method": "r²SCAN", "program": "dft", "energy_above_hull_meV_per_atom": 0, "magnetic_order": "ferromagnetic", "kind_of_order_is_decided_in_this_method": false}, "notes_on_the_results": {"notes": ["Electrons, whose edge lies at a point near k = (0, 0, 0.27): 1.15 mₑ along c, 19.7 along a and 130 along b, with a harmonic mean of 3.23. Their density-of-states mass, that of one band with both spins which would hold as many carriers as all their valleys do, is 7.94 mₑ. At the edge's own wavevector, the next band of its spin lies 0.03 eV higher. Among the states within 0.1 eV of the edge, that vertical distance falls to zero. The other spin's edge lies about 0.73 eV higher.", "Holes, whose edge lies at a point near k = (0.47, 0, 0.2): 0.96 mₑ along c, 29.4 along a and 2800 along b, with a harmonic mean of 2.79. Their density-of-states mass, that of one band with both spins which would hold as many carriers as all their valleys do, is 9.90 mₑ. Two bands of one spin meet at the edge, to within 5 meV. The other spin's edge lies about 0.78 eV lower.", "HSE06 puts the conduction bottom at zone-boundary point k = (0, 0, 0.5), so the electrons' masses may differ from these.", "HSE06 puts the valence top at zone-boundary point k = (0, 0, 0.5), so the holes' masses may differ from these.", "The gap of these bands, 0.77 eV, is well under HSE06's, 2.54, so their edges may be other states than the real ones, or have other shapes.", "The remaining notes are on the crystal's structure and ground state.", "The ground state's moments on plutonium are the spins alone, without the orbital moments that spin–orbit coupling brings. The real moments on plutonium, and their order, may be quite different, or they may vanish.", "The magnetic order is undecided, since the lowest states are too close to rank with confidence."]}, "run_times": {"this_property": ["r²SCAN single point with band energies, 6 runs (14 atoms, 216 k-points, spin-polarised): from 11 s (bands at 2 k-points) to 49 s (bands at 320 k-points) on 16 vCPUs, summing to 2.3 min.", "BoltzTraP2, band interpolation and Boltzmann transport (14 atoms, 6 bands, 557 irreducible k-points): 7 s on 4 vCPUs (AMD EPYC).", "Together these used 38 vCPU-minutes."]}}